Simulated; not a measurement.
{"formula": "RbUOS2", "space_group": "P2_1/m", "property": "magnetic ground state among collinear orders", "method": {"name": "r²SCAN+rVV10", "program": "dft", "known_error": "On compounds of Ce, Yb and the actinides in our tests, it told rightly whether a magnet has a net moment or is an antiferromagnet in 29 of 41, and gave moments to 30 of 43 that have no magnetic order. Its competing phases and elements may have used any of our builds. Put on one zero, their energies agreed within 0.13 meV per atom in nine of ten, but about one magnetic run in fifty ended in another state."}, "notes": ["The moments are spins alone, and a site's is that within a sphere whose radius is about 0.4 of its atom's shortest bond.", "A label such as S2 counts that element's sites, in the structure's order.", "The values with spin–orbit coupling rest on a further run, with no atom moved and the spins started along c. All the others leave it out. A small change in an actinide's spin doesn't show that the coupling matters little.", "A partly filled 5f shell has several states in r²SCAN, and a calculation can end in one that is up to 0.1 eV per atom above the lowest, with another gap and another ranking of the magnetic orders.", "The moments on uranium are the spins alone, without the orbital moment, which opposes the spin and is usually as large or larger. The real moments on uranium, and their order, may be quite different, or they may vanish.", "r²SCAN puts the filled 5f levels of uranium too high and the empty ones too low, so the real gap may be much wider than r²SCAN's.", "With spin–orbit coupling a gap in r²SCAN+rVV10 is usually too narrow, so it needn't be nearer the real one than the gap without."], "caution": "Some of these results are doubtful; see the notes after them.", "values": {"magnetic_order": "antiferromagnetic", "kind_of_order_is_decided_in_this_method": true, "net_moment_μB_per_formula_unit": 0.0, "site_moments_μB": {"U": [0.82, -0.82], "O": [0.05, -0.05], "S2": [0.03, -0.03]}, "with_spin_orbit": {"sizes_of_spin_moments_μB": {"U": 0.74}}, "without_it_on_the_same_k_points": {"sizes_of_spin_moments_μB": {"U": 0.82}}, "list_of_orders": [{"order": "the ground state's order (spins opposed in all of the U–U pairs at 4.10 Å, half at 4.15 Å, half at 6.63 Å and half at 6.75 Å)", "energy_meV_per_magnetic_atom": -2.5}, {"order": "spins opposed in none of the U–U pairs at 4.10 Å, all at 4.15 Å, none at 6.63 Å and none at 6.75 Å", "energy_meV_per_magnetic_atom": -0.3}, {"order": "spins opposed in none of the U–U pairs at 4.10 Å, all at 4.15 Å, all at 6.63 Å and all at 6.75 Å", "energy_meV_per_magnetic_atom": -0.3}, {"order": "spins opposed in none of the U–U pairs at 4.10 Å, all at 4.15 Å, none at 6.63 Å and all at 6.75 Å", "energy_meV_per_magnetic_atom": -0.3}, {"order": "parallel spins", "energy_meV_per_magnetic_atom": 0}]}, "structure": {"cell": {"a": 7.606, "b": 4.105, "c": 8.802, "beta": 104.98}, "sites": [["Rb", "2e", 0.1936, 0.25, 0.3166], ["U", "2e", 0.3133, 0.25, 0.8253], ["O", "2e", 0.063, 0.25, 0.7674], ["S", "2e", 0.6565, 0.25, 0.3598], ["S", "2e", 0.678, 0.25, 0.9591]], "relaxed_in": "r²SCAN+rVV10", "starting_structure": "a calculated one from the Alexandria database"}, "ground_state": {"method": "r²SCAN+rVV10", "program": "dft", "energy_above_hull_meV_per_atom": 56}, "notes_on_the_results": {"notes": ["By their coarse meshes of k-points, the list's energies can be several meV off.", "Spins are opposed in all of the U–U pairs at 4.10 Å and in half at 4.15 Å. The spins form alternating (012) layers, 3.0 Å apart.", "This is the lowest state found from ten collinear starts. The list's distances and energies, per U, are from rougher runs with fewer k-points, on the structure relaxed from parallel spins. With the full k-points, and relaxed only where that promised a gain, this state lies 2.5 meV per U below parallel spins. Relaxing this order promised next to no gain, so its structure is the one to which the parallel start relaxed. The list leaves out further states, from −0.2 up."]}}